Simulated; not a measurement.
{"formula": "CuNiSbS3", "space_group": "P2_12_12_1", "property": "point defect", "of": {"defect": "N on S's site", "site": ["S", "4a", 0.2146, 0.1253, 0.9094]}, "method": {"name": "r²SCAN supercell at one k-point, searched from several starting structures in PBEsol, corrected for its size, and set against HSE06's band edges", "program": "VASP 6.6.1, with our DFT code for the band edges and the permittivity, and pydefect 0.10.1 for the correction", "known_error": "Twenty-four acceptors' levels were 0.26 eV from measured ones on average, and mostly too deep; formation energies were 0.5 eV off for Schottky and Frenkel pairs, nearly all in halides, and a like calculation of neutral oxygen vacancies was 0.8 eV off."}, "notes": ["Charges from +1 to −1 were calculated, in a supercell of 96 atoms whose images lie 12.3 Å apart. There, at one mean-value k-point, away from Γ, VASP relaxed twelve defect structures with PBEsol, and then, with r²SCAN, the best at each charge that the defect held. A relaxation stops, often at its first step in the second functional, once it is predicted to gain under 4 meV more in the first or 8 meV in the second, and that gain is counted. One that runs out of steps may have up to 50 meV left. The size correction (after Kumagai and Oba) uses a static permittivity of 22 to 29 by axis, from our DFT code's perturbation theory with r²SCAN. That functional gives this crystal a direct gap of only 0.50 eV, so the permittivity is a rough one, from a coarse k-mesh that avoids the points of high symmetry. Of three sites it is on the one that is lowest at a charge of −1, by 0.08 and 0.09 eV in PBEsol. Its other charges were started only there, and on another site its levels may differ.", "N₂ is taken as no richer than at 1000 K and 1 bar, and all else is at 0 K.", "The remaining notes are on the crystal's structure and ground state.", "r²SCAN puts Cu's and Ag's filled d levels too high, so such a compound's gap is typically 0.6 to 1.1 eV too narrow, and can close."], "caution": "Some of these results are doubtful; see the notes after them.", "structure": {"cell": {"a": 4.907, "b": 7.44, "c": 12.326}, "sites": [["Cu", "4a", 0.0201, 0.1209, 0.4366], ["Ni", "4a", 0.0081, 0.6291, 0.7488], ["Sb", "4a", 0.0458, 0.1275, 0.1331], ["S", "4a", 0.2146, 0.1253, 0.9094], ["S", "4a", 0.223, 0.6296, 0.9075], ["S", "4a", 0.2191, 0.3768, 0.7045]], "relaxed_in": "r²SCAN", "starting_structure": "a calculated one from the Materials Project"}, "values": {"host_band_gap_eV": 1.42, "stable_charges": [1, -1], "transition_levels": [{"charges": "+1/-1", "above_valence_band_eV": 0.16, "below_conduction_band_eV": 1.27}], "formation_energy_with_fermi_level_at_valence_band_top_eV": {"+1": 3.08, "-1": 3.4}, "formation_energy_with_fermi_level_in_mid_gap_eV": 2.69, "growth_for_these_energies": {"favours_the_defect": "most", "chemical_potentials_from_elements_at_0_K_eV": {"N": -1.03, "S": -0.54}, "in_equilibrium_with": ["N₂ gas at 1000 K and 1 bar", "solid Ni₃S₄ from the Materials Project", "solid Cu₉Sb₄S₁₂ (structure by analogy)", "solid NiSbS from the Materials Project"]}}, "ground_state": {"method": "r²SCAN", "program": "our DFT code", "energy_above_hull_meV_per_atom": 0, "magnetic_order": "none"}, "notes_on_the_results": {"notes": ["Aligned by the mean electrostatic potential, HSE06's valence-band top lies 0.59 eV below r²SCAN's, and its conduction-band bottom 0.35 eV above r²SCAN's, whose gap is 0.48 eV with the supercell's settings. These values leave out spin–orbit coupling, which narrows the ground state's gap by 0.02 eV. Unless it is said below, a deep level stays put while those edges move, so its depth changes by that edge's shift.", "The level (+1/−1) takes more than one electron at once (negative U), and there the charge 0 lies 0.14 eV higher by a hydrogen-like estimate.", "At a charge of −1, it has 1 Ni at 2.03 Å, 1 Cu at 2.05 Å and 2 Sb at 2.11 to 2.21 Å, where S had 1 Ni at 2.24 Å, 1 Cu at 2.27 Å and 1 Sb at 2.51 Å. At a charge of +1, it has 1 S at 1.67 Å, 1 Ni at 1.93 Å and 1 Sb at 2.08 Å, where S had 1 Ni at 2.24 Å, 1 Cu at 2.27 Å and 1 Sb at 2.51 Å (of which 1 Cu is now 3.89 Å away), and lies 1.7 Å off the site.", "The level (+1/−1) lies inside r²SCAN's own valence band, and would leave the gap if it moved with that edge to HSE06's. Only the nearest neighbours are listed, so longer bonds may be left out."]}, "run_times": {"this_property": ["Our DFT code, r²SCAN single point (24 atoms, 24 k-points): 29 s on 4 vCPUs (AMD EPYC).", "Our DFT code, HSE06 single point with band energies (24 atoms, 54 k-points, bands at 5 k-points): 7.3 min on 32 vCPUs (AMD EPYC).", "Our DFT code, r²SCAN single point with band energies (24 atoms, 48 k-points, bands at 4 k-points): 46 s on 4 vCPUs (AMD EPYC).", "Our DFT code, r²SCAN DFPT permittivity and Born charges with their ground state (24 atoms, 30 k-points): 20 min on 16 vCPUs (AMD EPYC).", "Our DFT code, r²SCAN DFPT Γ-point phonons with their ground state (24 atoms, 30 k-points): 3.2 h on 16 vCPUs (AMD EPYC).", "pydefect, finite-size charge corrections, 11 runs: 2 to 4 s each on 4 vCPUs (AMD EPYC), summing to 34 s.", "Its runs, timed or not, include those on the perfect crystal, and any on an element, but not those behind its hull of competing phases."]}}